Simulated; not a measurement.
{"material": "amorphous SiO₂/largely crystalline HfO₂ with an oxide layer of 75% Pm and 25% Mg", "family": "dipole layers between amorphous silica and largely crystalline hafnia", "design": {"dopant": "Pm", "codopant": "Mg", "share": 25}, "added_cations_1e14_per_cm2": {"Mg": 1.81, "Pm": 5.44}, "method": "Learned potentials made this structure. NEP89 quenched the two films, and PET-MAD relaxed them, and then, with every mass set to 25 u, melted the middle of the stack at 5000 K, held it at 3200 K for 4.5 ps, cooled it to 1400 K in 9 ps and then to 100 K, and relaxed it. r²SCAN in our DFT code at 500 eV (PAW, Γ point, dipole correction) then relaxed it for up to 12 steps, towards 0.12 eV/Å. Atoms tagged 0 stayed where the potentials put them, and those tagged 2 moved as one body. The undoped stacks' and crystalline oxides' values were calculated beforehand in our DFT code, with the same PAW files. A threshold shift is the vacuum step of a blank, which is the same stack with a layer of HfO₂, less this stack's. The learned potential is poor for open 4f shells, so it melted La in place of Pm, and only the DFT relaxation tells the two apart. There Pm is trivalent, with its 4f electrons held in the core, so their levels are left out of the gap.", "check_against_measurements": {"summary": "This method missed its check against measured shifts twice. At first, against the stack with no layer, only three of La, Al, Y, Mg and Sc had the right sign, where four were asked. The blank was brought in after that, and Ti, Ta, Sr and three lanthanides were tried, the last with Y standing in for them in the melt. Differences between layers were then 0.32 V off (root mean square), where 0.25 was allowed and predicting no change gives 0.44. Against the blank, ten of the 11 shifts were too negative, and two of the three measured as positive weren't reproduced. The most negative shift was about twice the largest reported for it, and for the four new elements with negative measured shifts, differences were no better than predicting none. So the check supports a large change's direction, and not its size. Most measured doses are unknown, and two values are inferred from abstracts. The other elements, and the gap, thickness and energy, are unchecked.", "properties": {"threshold shift": {"bar": "missed, with differences between layers 0.32 V off, where 0.25 was allowed and predicting no change gives 0.44, and two of three measured positive shifts not reproduced", "least_change_taken_as_resolved": "0.75 V"}}}, "limits": "There is no silicon channel, gate metal or fixed charge, and the layer was put at the interface by hand. The potentials have no explicit long-range electrostatics. PET-MAD's energies favour large dipoles more than r²SCAN's do, so it probably exaggerates differences between layers. The slab's free faces can set its gap. The melt's height is fixed by an assumed volume for each oxide, which the added thickness mostly repeats.", "caution": "Some of these results are doubtful; see the notes after them.", "zero_of_the_shifts": "The blank only adds HfO₂ to HfO₂, which should shift nothing, yet its vacuum step lies 0.26 ± 0.05 V from that of the stack with no layer, for an unknown cause. So the zero of these shifts is unsure by about that much, and those from the blank were mostly more negative than the measured ones.", "cells": 128, "threshold_shift_V": {"mean": -0.619, "standard_error": 0.078}, "added_thickness_angstrom": {"mean": 2.385, "standard_error": 0.022}, "slab_gap_r2SCAN_plus_HSE06_opening_eV": {"mean": 4.93, "standard_error": 0.045}, "energy_per_cation_from_crystalline_oxide_eV": {"mean": -0.211, "standard_error": 0.029}, "single_cells_shifts_V": [0.18, 0.14, 0.47, -2.48, -1.08, 1.07, -0.14, -3.14, -0.74, -1.09, -0.13, -0.44, -1.37, -0.69, 1.26, -0.08, -1.85, -0.6, -0.21, -0.02, -0.59, 0.47, -1.73, -1.5, -0.92, -0.41, -2.93, -0.28, -1.24, 0.46, -1.06, -1.44, -1.11, 0.45, -0.42, -0.74, -1.65, -0.29, 0.04, -1.78, -0.25, 0.35, 0.18, -1.0, -0.02, 0.21, -0.69, -0.99, -1.3, -0.48, 0.48, -0.82, -0.16, 0.02, -0.13, -1.24, -1.28, -1.68, -0.91, -0.56, -1.32, -0.44, -0.33, -0.92, -1.39, -0.3, 0.09, -2.74, 0.07, -1.01, -2.51, -0.81, 1.44, -1.17, -0.71, -0.43, 0.06, -0.86, -0.5, -0.76, 0.61, 0.93, -2.71, -1.09, -1.15, -2.55, 0.04, -1.27, -0.52, -0.78, -0.13, -1.27, 1.05, 0.35, 0.21, -0.47, -0.19, -1.98, -0.29, -0.7, -2.73, 0.12, -0.37, -1.12, -0.56, -1.25, 0.73, 1.06, -0.19, 0.0, -1.0, -1.76, -0.94, -0.57, -1.05, 0.13, 0.01, -1.19, -0.58, -0.62, -0.23, -1.14, 0.28, 0.24, -0.21, -0.99, -0.21, -0.82], "report": "Means over 128 cells, each ± its standard error. Of its oxygens, 54% also bind Si and 50% Hf. Its depths have a standard deviation of 2.2 Å.\nPm: effective coordination number 5.3, with Pm–O bonds of 2.36 Å. Of its oxygens, 48% also bind Si and 59% Hf. Its depths have a standard deviation of 2.0 Å.\nAgainst the stack with no layer, Si–O–Si bridges change by −2.9 ± 0.2 a cell, and oxygens on just one Si by +5.8 ± 0.4. Against the blank, whose HfO₂ itself opens about two bridges, they change by −0.8 ± 0.2 and +1.7 ± 0.4.\nThickness added to the stack with no layer: +2.38 ± 0.02 Å. The melt was held 2.54 Å taller, by an assumed 35.0 Å³ for each added cation with its oxygen, so this thickness mostly repeats an input.\nGap of the whole slab: 4.93 ± 0.04 eV, against 5.09 in the blank. It is r²SCAN's mean of 3.90 eV, plus the 1.03 eV that HSE06 adds in 4 of the cells.\nIn r²SCAN the highest filled state lies 95% on O, with 23% in the two unmelted outer layers. In r²SCAN the lowest empty state lies 49% on O, 36% on Hf, 7% on Pm, 7% on Si, with 59% in the two unmelted outer layers. A state's shares are as our DFT code divides it among the atoms, and another division would give other shares.\nEnergy to take in a cation from MgO (space group 225, relaxed in r²SCAN in VASP) and Pm₂O₃ (space group 206, relaxed in r²SCAN in VASP): −0.21 ± 0.03 eV. It includes what the fast quench leaves in the glass.\nThe learned potential is poor for open 4f shells, so it melted La in place of Pm, and only the DFT relaxation tells the two apart. There Pm is trivalent, with its 4f electrons held in the core, so their levels are left out of the gap.\nr²SCAN's root mean square force on the melted atoms was 0.37 eV/Å before it relaxed them. The largest force left in a cell has a median of 0.11 eV/Å, and is at most 1.81.", "notes_on_the_results": {"known_limit": "Where our DFT code holds a lanthanide's 4f shell in the core, it uses pslibrary's PAW files with an added f projector. That projector was set by agreement with VASP, so a repeat in VASP isn't wholly independent. "}, "run_times": ["melt and quench of 2 cells with the learned potential PET-MAD, 64 runs (163 atoms): 2,687 to 6,973 s each on 4 vCPUs (AMD EPYC, Intel Xeon).", "r²SCAN relaxation in our DFT code, 128 runs (163 atoms): 160 to 1,145 s each on 16 vCPUs (AMD EPYC, Intel Xeon).", "HSE06 single point in our DFT code, 4 runs (163 atoms): 549 to 961 s each on 16 vCPUs (AMD EPYC, Intel Xeon)."]}